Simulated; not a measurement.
{"formula": "LiWSbO6", "space_group": "Pbcn", "property": "surface energy and band edges", "of": {"face": "(0 1 0)", "termination": "2 O, with Li at 0.13 Å beneath it as cut"}, "method": {"name": "r²SCAN on a slab, with HSE06 for the band edges that are marked so", "program": "dft", "known_error": "In our tests on ten faces, ionisation energies were on average 0.4 eV off in HSE06 and 0.8 in r²SCAN, and up to 1.1 and 1.7 too low (MgO), and seven faces' affinities 0.3 and 0.4 eV off on average, and up to 0.9 and 1.2; the surface energy is untested."}, "notes": ["The cut breaks 17.1 Li–O (2.09 Å) bonds per nm², for the two new faces together.", "The slab is bare and stoichiometric. A learned potential (PET-OMat) chose its cut and starting positions, from which r²SCAN relaxed it, with its middle held. A reconstruction may have been missed.", "The values leave out spin–orbit coupling.", "The remaining notes are on the crystal's structure and ground state.", "In a wide-gap oxide of Ti, V, Nb, Ta, Mo or W, the gap in r²SCAN is typically 0 to 15% below the measured edge of absorption, by our tests."], "structure": {"cell": {"a": 4.683, "b": 17.485, "c": 4.992}, "sites": [["Li", "4c", 0, 0.0492, 0.25], ["W", "4c", 0, 0.3987, 0.25], ["Sb", "4c", 0, 0.7184, 0.25], ["O", "8d", 0.2047, 0.3646, 0.5584], ["O", "8d", 0.2431, 0.2933, 0.0777], ["O", "8d", 0.2475, 0.0415, 0.6047]], "relaxed_in": "r²SCAN", "starting_structure": "a calculated one from the Materials Project", "slab": {"atoms": 72, "thickness_A": 35.0, "surface_cell": {"a": 4.68, "b": 4.99, "gamma": 90.0}}}, "values": {"surface_energy_J_per_m2": 0.33, "ionisation_energy_eV": 8.36, "electron_affinity_eV": 5.09, "ionisation_energy_hse06_eV": 9.14, "electron_affinity_hse06_eV": 4.91, "gap_at_face_eV": 3.27, "tensile_surface_stress_averaged_over_directions_N_per_m": 0.9, "outer_atoms_move_out_from_slab_middle_A": {"O": 0.0}}, "ground_state": {"method": "r²SCAN", "program": "dft", "energy_above_hull_meV_per_atom": 0, "magnetic_order": "none"}, "run_times": {"this_property": ["The learned potential PET-OMat, first guess at the structure, which DFT may not use (36 atoms): 14 s on 4 vCPUs (AMD EPYC).", "The learned potential PET-OMat, screening and relaxations of candidate slabs, 4 runs: from 4.3 min (at most 128 atoms, 1 face) to 19 min (at most 128 atoms, 10 faces) on 16 vCPUs, summing to 47 min.", "r²SCAN relaxation in a fixed cell, 6 runs (cell with vacuum): from 14 s (36 atoms, 16 k-points, 6 steps) to 2.7 min (180 atoms, 4 k-points, 8 steps) on 16 vCPUs (Intel Xeon), summing to 8.0 min.", "r²SCAN single point, 9 runs: from 11 s (36 atoms, 60 k-points) to 1.8 min (180 atoms, 5 k-points, cell with vacuum) on 16 vCPUs, summing to 7.2 min.", "r²SCAN single point, 3 runs (36 atoms): from 12 s (35 k-points) to 19 s (50 k-points) on 4 vCPUs (AMD EPYC), summing to 45 s.", "r²SCAN single point with band energies, 3 runs (cell with vacuum): from 35 s (72 atoms, 25 k-points, bands at 38 k-points) to 6.8 min (180 atoms, 10 k-points, bands at 13 k-points) on 16 vCPUs, summing to 11 min.", "r²SCAN single point with band energies (36 atoms, 18 k-points, bands at 1 k-point): 8 s on 4 vCPUs (AMD EPYC).", "HSE06 single point, 4 runs: from 26 s (36 atoms, 9 k-points, cell with vacuum) to 5.6 min (108 atoms, 3 k-points, cell with vacuum) on 16 vCPUs (Intel Xeon), summing to 11 min.", "Together these used 22 vCPU-hours.", "These runs were for 3 cuts of its faces together."]}}